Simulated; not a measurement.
{"defect": "W in place of Hf", "place": "1.7 Å from the electrode's outer plane at interface 1", "stack": "orthorhombic Hf₀.₅Zr₀.₅O₂ between W(001) electrodes", "series": ["W in place of the oxide's cation, in a stack of orthorhombic Hf₀.₅Zr₀.₅O₂ between W(001) electrodes, by its depth", "Impurities in place of the oxide's cation at interface 1, in a stack of orthorhombic Hf₀.₅Zr₀.₅O₂ between W(001) electrodes, by the element", "W in place of the oxide's cation at the interface, for orthorhombic Hf₀.₅Zr₀.₅O₂ between electrodes, by the electrode"], "model": "The clean cell has 258 atoms and an area of 133 Å², with sides of 11.4 and 11.7 Å. It repeats the electrode and the oxide with no vacuum, so it's a shorted capacitor with two interfaces, whose outer planes of metal are 18.3 Å apart. The electrode is 6 atomic planes of bcc W(001). It's strained by +3.0% and −1.2% in the plane, to fit the oxide, which has r²SCAN's lattice. The oxide has its exact formula, with no further oxygen for the electrode. Its interior is polarised across the layers, from interface 2 towards interface 1, and its planes of Hf and Zr alternate. From interface 1 to 2, its planes of 10 cations have 10, 20, 20, 20, 20, 18 and 12 O atoms before, between and after them. At interface 2 the electrode has drawn O outwards, so that the oxide's outer layers there are rebuilt and have O vacancies of their own. The learned potential PET-MAD annealed its faces from 2200 K, with springs that kept the electrode whole and the layers from mixing. r²SCAN took the lowest of 3 such stacks, tried 14 local disturbances on it (none of the last round lowered it by over 0.06 eV), and relaxed its atoms and period. It is one model, and a real interface has many structures.", "method": "Plane-wave PAW DFT, with waves that fade out about a cutoff of 510 eV and end at 561, a shifted 2×2×1 k-mesh and 0.2 eV of Gaussian smearing, extrapolated to none. The meta-GGA r²SCAN relaxed all the atoms. The screened hybrid HSE06, the meta-GGA LAK and the GGA PBEsol are single points on its structures. Each functional's last run had a search for lower electronic states, and a free spin unless a note says otherwise. A hybrid gives the oxide the widest gap of these, and is the least suited to the metal. The learned potential PET-MAD relaxed 23 starts at this site. r²SCAN relaxed 4 of the resulting forms. Before r²SCAN's lowest form was chosen, another learned potential relaxed 64 distortions of the best so far, and r²SCAN relaxed 3 of the new forms that it gave. The lattice is the clean stack's. Every formation energy includes r²SCAN's step to a 4×4×1 mesh, which is +0.00 eV. The oxide's band edges are its bulk's in the same functional, lined up by the potential at its inner atoms. The cell is neutral, so any charge on the defect comes from the electrodes, whose Fermi level sets it. Every value is for this cell's 7.5 × 10¹³ defects per cm², with no correction to a lone defect. Inside the oxide that density favours smaller charges, lowers a positive defect's levels and raises a negative one's. No value has vibrations or temperature.", "known_errors": "Against 10 measured barriers for electrons, in stacks with stoichiometric interfaces, HSE06 was 1.34 eV off on average (42% of their size), mostly too low. That failed our check, as it did no better between like cases than predicting no change. Against 8 measured barriers for electrons, in stacks with oxidised interfaces, HSE06 was 0.80 eV off on average (25% of their size), mostly too low. That failed our check, as it did no better between like cases than predicting no change. A defect's shift of the barrier had the measured sign in 9 of 9 cases in HSE06, as a median over sites, though 7 of those medians were under 0.1 eV. No formation energy or size of a shift was checked. Where this model's barriers differ from a real gate's, a defect inside the oxide can take another charge there, and its energy differs by about its charge times that. In r²SCAN, doubling the cell's area (at one k-point) lowered the formation energies of charged defects inside the oxide by 0.07 to 0.21 eV in HfO₂ (four cases, averaging 3.5% of their mean size) and by 0.4 to 0.5 eV in SiO₂ (three, 23%). It moved two in amorphous Al₂O₃ by −0.1 and +0.7 eV, the second of which had rebuilt the small cell's glass, and two at an interface by up to 0.06 eV. A harder search, from other random starts, agreed within 0.02 eV in 22 of 23 sampled cases, and lowered one O vacancy in a glass by 1.4 eV (23%). Both used only PET-MAD. Further starts from another learned potential lowered 5 of 50 cases by over 0.1 eV, by a median of 0.4 eV (19%) and up to 4.8, and the method says whether this case had those. No search annealed, so a lower form can still be missed, above all in a glass.", "notes": ["In r²SCAN O83 has left its site, 1.6 Å from the electrode's outer plane at interface 1, for a place 2.2 Å away and 1.5 Å from the electrode's outer plane at interface 1. So the values are of the defect together with that rearrangement.", "The barrier's shift is this form's, and not the defect's in general. In r²SCAN another form is 0.03 eV higher, and at this cell's density shifts it by +0.14 eV instead of +0.28.", "In PBEsol the oxide's inner atoms hold a little charge at the Fermi level, in the tails of the electrode's states or in states of their own.", "In LAK the spins of far atoms differ from the clean stack's, which adds noise to that energy."], "conventions": "A formation energy exchanges atoms with bcc W and hcp Hf. A solid element has its r²SCAN structure and no spin, and a hybrid's energy for a metal is a doubtful zero. Edges and peaks count from the Fermi level, and the near atoms' places from the defect, with z rising through the oxide from interface 1 to 2. The barrier runs from the Fermi level to the oxide's conduction edge. The bands' shift fades towards a far electrode because the two are shorted. The barrier's shift follows that of the bands back to the nearer interface, and a positive one raises the electrode's effective work function. A peak is one in the density of Kohn–Sham states on the oxide's atoms near the defect, between −5 and +2.8 eV, and isn't a charge transition level. An orbital of both spins that lay wholly on those atoms would count as two states.", "the_site_in_the_clean_stack_in_r²SCAN": [{"atom": "Hf92", "bonds_angstrom": ["O 2.07", "O 2.18", "O 2.19", "O 2.21", "O 2.21", "O 2.25"], "bader_charge": 2.4}], "electron_barrier_of_the_clean_interface_eV": {"HSE06": 1.09, "LAK": 0.78, "r²SCAN": 0.76, "PBEsol": 0.59}, "agreement_of_the_functionals": {"formation_energy": "the same sign in all, with a spread of 0.45 eV, or 18% of its mean size", "shift_of_the_barrier": "the same sign in all, with a spread of 0.07 eV, or 25% of its mean size"}, "relaxed_structure": {"r²SCAN": {"bonds_angstrom": {"W259": {"O83": 2.01, "O103": 2.21, "W72": 2.5, "W71": 2.6, "Hf95": 3.06, "W60": 3.2, "Hf94": 3.24}}, "new_bonds_between_host_atoms_angstrom": {"W66–O82": 2.1, "W68–W72": 3.3, "W75–O83": 2.09, "Hf95–O113": 2.25}, "broken_bonds_angstrom": {"W72–O83": 3.85, "O83–Hf91": 4.42, "O87–Hf95": 3.06}, "largest_move_of_a_host_atom_angstrom": {"within 5 Å": 2.2, "beyond": 0.37}, "near_atoms_angstrom": {"W259": [0.0, 0.0, 0.0], "O83": [-1.05, -1.7, -0.18], "O103": [-1.03, 0.51, 1.89], "W72": [-0.52, 1.83, -1.61], "W71": [2.06, 0.13, -1.58], "W76": [-2.37, -0.93, -1.6], "W75": [0.22, -2.55, -1.61], "Hf95": [2.82, -0.14, 1.2], "Hf91": [-1.64, 2.51, 1.02], "W60": [-0.16, -0.33, -3.18], "Hf94": [1.67, 2.74, 0.46], "O114": [1.66, -0.51, 2.83], "Zr124": [0.59, 1.16, 3.18], "O100": [0.14, 2.92, 1.94], "O88": [-3.76, -0.23, -0.05], "O113": [2.5, 1.85, 2.21], "O111": [-0.14, -2.49, 2.89]}}}, "other_minima_without_the_electronic_search": {"r²SCAN": [{"eV_higher": 1.11, "bonded_to": "three W, two O and one Hf"}, {"eV_higher": 1.22, "bonded_to": "three O, two W and one Hf"}]}, "electrons": {"HSE06": {"oxide_edges_nearest_the_defect_in_the_clean_stack_eV": {"valence": -4.48, "conduction": 1.09}, "those_edges_as_the_layer_of_defects_shifts_them_eV": {"valence": -4.29, "conduction": 1.27}, "peaks_that_it_adds_in_that_gap": [{"eV": -4.1, "state": "filled", "states_on_the_near_atoms": 1.4, "mostly_on": ["O111", "W259"]}, {"eV": -2.81, "state": "filled", "states_on_the_near_atoms": 1.2, "mostly_on": ["W259"]}], "bader_electrons_gained_by_the_electrode": -1.5, "bader_charges": {"W259": 0.14, "O83": -1.21, "O103": -1.37, "W72": -0.35, "W71": -0.34, "Hf95": 2.15, "W60": 0.03}, "their_changes_from_the_clean_stack": {"O83": 0.13, "O103": -0.01, "W72": -0.38, "W71": 0.34, "Hf95": 0.07, "W60": 0.03}, "spin_on_the_near_atoms_muB": 0.0, "shift_of_the_oxide's_bands_eV_by_distance_from_that_interface": {"4 Å": 0.18, "7 Å": 0.21, "9 Å": 0.18, "12 Å": 0.13, "14 Å": 0.1}}, "LAK": {"oxide_edges_nearest_the_defect_in_the_clean_stack_eV": {"valence": -3.8, "conduction": 0.78}, "those_edges_as_the_layer_of_defects_shifts_them_eV": {"valence": -3.63, "conduction": 0.95}, "peaks_that_it_adds_in_that_gap": [{"eV": -3.42, "state": "filled", "states_on_the_near_atoms": 1.6, "mostly_on": ["O111", "W259"]}, {"eV": -1.9, "state": "filled", "states_on_the_near_atoms": 1.2, "mostly_on": ["W259"]}, {"eV": -0.78, "state": "filled", "states_on_the_near_atoms": 0.9, "mostly_on": ["W259"]}], "bader_electrons_gained_by_the_electrode": -1.59, "bader_charges": {"W259": 0.08, "O83": -1.23, "O103": -1.37, "W72": -0.35, "W71": -0.34, "Hf95": 2.17, "W60": 0.03}, "their_changes_from_the_clean_stack": {"O83": 0.11, "O103": -0.01, "W72": -0.37, "W71": 0.38, "Hf95": 0.08, "W60": 0.04}, "spin_on_the_near_atoms_muB": 0.02, "shift_of_the_oxide's_bands_eV_by_distance_from_that_interface": {"4 Å": 0.17, "7 Å": 0.18, "9 Å": 0.16, "12 Å": 0.12, "14 Å": 0.09}}, "r²SCAN": {"oxide_edges_nearest_the_defect_in_the_clean_stack_eV": {"valence": -3.69, "conduction": 0.76}, "those_edges_as_the_layer_of_defects_shifts_them_eV": {"valence": -3.53, "conduction": 0.92}, "peaks_that_it_adds_in_that_gap": [{"eV": -0.79, "state": "filled", "states_on_the_near_atoms": 0.9, "mostly_on": ["W259"]}], "bader_electrons_gained_by_the_electrode": -1.45, "bader_charges": {"W259": 0.15, "O83": -1.19, "O103": -1.35, "W72": -0.33, "W71": -0.32, "Hf95": 2.09, "W60": 0.03}, "their_changes_from_the_clean_stack": {"O83": 0.13, "O103": -0.01, "W72": -0.38, "W71": 0.33, "Hf95": 0.07, "W60": 0.04}, "spin_on_the_near_atoms_muB": 0.0, "shift_of_the_oxide's_bands_eV_by_distance_from_that_interface": {"4 Å": 0.16, "7 Å": 0.18, "9 Å": 0.16, "12 Å": 0.12, "14 Å": 0.09}}, "PBEsol": {"oxide_edges_nearest_the_defect_in_the_clean_stack_eV": {"valence": -3.28, "conduction": 0.59}, "those_edges_as_the_layer_of_defects_shifts_them_eV": {"valence": -3.15, "conduction": 0.73}, "peaks_that_it_adds_in_that_gap": [{"eV": -0.7, "state": "filled", "states_on_the_near_atoms": 0.9, "mostly_on": ["W259"]}], "bader_electrons_gained_by_the_electrode": -1.3, "bader_charges": {"W259": 0.21, "O83": -1.13, "O103": -1.29, "W72": -0.31, "W71": -0.3, "Hf95": 1.98, "W60": 0.02}, "their_changes_from_the_clean_stack": {"O83": 0.13, "O103": -0.01, "W72": -0.38, "W71": 0.28, "Hf95": 0.06, "W60": 0.04}, "spin_on_the_near_atoms_muB": 0.0, "shift_of_the_oxide's_bands_eV_by_distance_from_that_interface": {"4 Å": 0.14, "7 Å": 0.17, "9 Å": 0.14, "12 Å": 0.11, "14 Å": 0.08}}}, "run_times": ["search of the defect's forms with the learned potential PET-MAD (258 atoms): 380 s on 16 vCPUs (AMD EPYC).", "relaxation with r²SCAN, 8 runs (258 atoms): 137 to 2,667 s each on 16 vCPUs (AMD EPYC, AMD EPYC 9755, Intel Xeon, Intel Xeon 6975P-C).", "single point with r²SCAN, 4 runs (258 atoms): 344 to 2,083 s each on 32 vCPUs (AMD EPYC, AMD EPYC 9755, Intel Xeon).", "relaxations with a learned potential, and not DFT (258 atoms): 14 s on one shared H100.", "relaxation with r²SCAN (258 atoms): 23 s on one H100.", "single point with HSE06, 2 runs (258 atoms): 244 to 283 s each on one H100.", "single point with LAK, 2 runs (258 atoms): 1,555 to 8,248 s each on 32 vCPUs (AMD EPYC, AMD EPYC 9755).", "single point with PBEsol, 2 runs (258 atoms): 696 to 905 s each on 32 vCPUs (AMD EPYC, Intel Xeon)."]}